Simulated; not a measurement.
{"formula": "Ag3Zn2", "space_group": "C2/c", "property": "electric field gradients and quadrupole couplings", "method": {"name": "r²SCAN", "program": "dft", "known_error": "In our tests on 74 crystals, 83 quadrupole couplings of various elements lay typically 10% from the measured ones, and within 25% four times in five, though small ones can be far off."}, "notes": ["The gradients are for atoms at rest. Vzz is the tensor's principal value of largest size. A coupling is the size of eQVzz/h, for the isotope's tabulated quadrupole moment Q (Stone, IAEA, INDC(NDS)-0833, 2021). A site's number counts its element's sites in the structure's order."], "caution": "Some of these results are doubtful; see the notes after them.", "values": {"sites": {"Ag1": {"Vzz_1e21_V_per_m2": -2.41, "asymmetry": 0.85}, "Ag2": {"Vzz_1e21_V_per_m2": 1.46, "asymmetry": 0.53}, "Zn": {"Vzz_1e21_V_per_m2": -0.72, "asymmetry": 0.96, "Vzz_axis": "at 84° to its shortest bond (to Zn)", "isotope": "67Zn", "quadrupole_coupling_size_MHz": 2.13, "highest_NQR_line_MHz": 0.569}}}, "structure": {"cell": {"a": 9.724, "b": 4.711, "c": 7.398, "beta": 110.11}, "sites": [["Ag", "4e", 0, 0.2036, 0.25], ["Ag", "8f", 0.189, 0.1892, 0.6467], ["Zn", "8f", 0.1055, 0.3105, 0.9541]], "relaxed_in": "r²SCAN", "starting_structure": "a calculated one from the Alexandria database"}, "ground_state": {"method": "r²SCAN", "program": "dft", "energy_above_hull_meV_per_atom": 17, "magnetic_order": "none"}, "notes_on_the_results": {"notes": ["At Zn, a coarser mesh of k-points changes the gradient by 8%.", "At Ag1 and Ag2, a coarser mesh of k-points may change the gradient by up to a quarter, or by 0.04 × 10²¹ V/m² where it is small.", "Where the asymmetry is near 1, Vzz's sign and axis say little."]}, "run_times": {"this_property": ["r²SCAN single point with electric field gradients, 2 runs (10 atoms): 21 s (1,280 k-points) and 76 s (2,700 k-points) on 16 vCPUs (Intel Xeon)."]}}